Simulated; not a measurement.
{"formula": "K3EuF7", "space_group": "Cm", "property": "electric field gradients and quadrupole couplings", "method": {"name": "r²SCAN", "program": "dft", "known_error": "In our tests on 74 crystals, none a known magnet or with a U, 83 quadrupole couplings lay typically 10% from the measured ones, but small ones can be far off, and in four salts with nearly degenerate d orbitals Fe's Mössbauer splittings were mostly 1.6 to 3 times too large."}, "notes": ["The gradients are for atoms at rest. Vzz is the tensor's principal value of largest size. A coupling is the size of eQVzz/h, for the isotope's tabulated quadrupole moment Q (Stone, IAEA, INDC(NDS)-0833, 2021). A site's number counts its element's sites in the structure's order.", "Spin–orbit coupling is left out, which can move the gradients at and beside Eu. In our tests it moved some heavy elements' by next to nothing, and Bi's in Bi₂Se₃ by over half.", "The gradients are those of the magnetic state, whose order, uneven filling of the orbitals or slight distortion can give a site a gradient or an asymmetry that the structure's symmetry forbids. Where it makes a site's atoms differ, the largest is given. An NQR line leaves out the hyperfine field of that order, which would split it.", "The remaining notes are on the crystal's structure and ground state.", "r²SCAN puts Eu's filled 4f levels too high, which narrows the gap of a compound of divalent Eu or closes it, and its volume can be 5% too small. It also binds trivalent Eu too weakly, by about 0.6 eV for each Eu atom beyond its usual error, in our test against measurement.", "Beside the open 4f shell of trivalent Ce, Eu or Yb, the gap in r²SCAN usually opens at the 4f levels, and was 4 to 8 times too narrow in our tests on five oxides.", "r²SCAN can choose the wrong magnetic order, or give one to a crystal that really has none."], "caution": "The crystal's structure or ground state is in some doubt; see the notes after the results.", "values": {"sites": {"K1": {"Vzz_1e21_V_per_m2": 2.44, "asymmetry": 0.75, "Vzz_axis": "at 75° to its shortest bond (to F)", "isotope": "39K", "quadrupole_coupling_size_MHz": 3.56, "highest_NQR_line_MHz": 1.94}, "K2": {"Vzz_1e21_V_per_m2": 2.97, "asymmetry": 0.71, "Vzz_axis": "towards a neighbouring F", "isotope": "39K", "quadrupole_coupling_size_MHz": 4.33, "highest_NQR_line_MHz": 2.34}, "Eu": {"Vzz_1e21_V_per_m2": null}, "F1": {"Vzz_1e21_V_per_m2": 3.49, "asymmetry": 0.53}, "F2": {"Vzz_1e21_V_per_m2": 4.65, "asymmetry": 0.59}, "F3": {"Vzz_1e21_V_per_m2": 2.1, "asymmetry": 0.08}, "F4": {"Vzz_1e21_V_per_m2": 8.03, "asymmetry": 0.29}, "F5": {"Vzz_1e21_V_per_m2": 9.03, "asymmetry": 0.22}}}, "structure": {"cell": {"a": 8.701, "b": 8.171, "c": 7.1, "beta": 125.4}, "sites": [["K", "2a", 0, 0, 0], ["K", "4b", -0.0012, 0.2661, 0.521], ["Eu", "2a", 0.4561, 0, 0.9872], ["F", "2a", 0.1362, 0, 0.7584], ["F", "2a", 0.3626, 0, 0.2225], ["F", "2a", 0.6452, 0, 0.8752], ["F", "4b", 0.1223, 0.3081, 0.2377], ["F", "4b", 0.3629, 0.2167, 0.7669]], "relaxed_in": "r²SCAN", "starting_structure": "a calculated one from the Alexandria database"}, "ground_state": {"method": "r²SCAN", "program": "dft", "energy_above_hull_meV_per_atom": 15, "magnetic_order": "ferromagnetic"}, "notes_on_the_results": {"notes": ["In 10²¹ V/m², Vzz comes out as −8.39 (asymmetry 0.03) at Eu. That isn't given as a value, since the f shell isn't half full, and this calculation can't be relied on for which of its orbitals are filled.", "The remaining notes are on the crystal's structure and ground state.", "Its Eu has a moment of about 6 μB, which marks it as trivalent, or nearly so. The real trivalent ion has no moment in its ground state, since its orbital moment, which is left out here, cancels its spin. r²SCAN also puts its one empty majority-spin 4f level at or just above the Fermi level, which closes any real gap or makes it far too narrow."]}, "run_times": {"this_property": ["r²SCAN single point with electric field gradients (11 atoms, 200 k-points, spin-polarised): 32 s on 16 vCPUs (AMD EPYC)."]}}